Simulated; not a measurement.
{"formula": "PrAl3(BO3)4", "space_group": "C2/c", "property": "surface energy and band edges", "of": {"face": "(1 0 -2)", "termination": "O (out of 3 O), with half a plane of B4O6 at 0.24 Å, 2 O (out of 3 O) at 0.42 Å and PrAl3 at 1.47 Å beneath it as cut"}, "method": {"name": "r²SCAN on a slab, with HSE06 for the band edges that are marked so", "program": "our DFT code", "known_error": "In our tests on ten faces, ionisation energies were on average 0.4 eV off in HSE06 and 0.8 in r²SCAN, and up to 1.1 and 1.7 too low (MgO), and seven faces' affinities 0.3 and 0.4 eV off on average, and up to 0.9 and 1.2; the surface energy is untested."}, "notes": ["The band edges are the crystal's own, and leave out the face's states in the gap.", "The cut isn't flat, but goes round some atoms.", "The cut breaks 10.6 Al–O (1.85 to 1.95 Å) and 5.3 Pr–O (2.42 to 2.44 Å) bonds per nm², for the two new faces together.", "The band edges leave out the 4f levels of Pr, which may really lie in the gap and set the ionisation energy or the affinity.", "The slab is bare and stoichiometric. A learned potential (PET-OMat) chose its cut and starting positions, from which r²SCAN relaxed it, with its middle held. A reconstruction may have been missed.", "The remaining notes are on the crystal's structure and ground state.", "Pr is calculated as trivalent, with its 4f electrons held in the core, so their moment and levels are left out. Its PAW file is pslibrary's, regenerated with an added f projector that was set by agreement with VASP.", "Pr's filled 4f level can really lie above the anions' bands, and narrow the gap greatly.", "The gap in r²SCAN is usually too narrow, unless a real 4f level lies inside it."], "values": {"surface_energy_J_per_m2": 1.54, "ionisation_energy_eV": 8.18, "electron_affinity_eV": 2.54, "ionisation_energy_hse06_eV": 9.05, "electron_affinity_hse06_eV": 2.23, "gap_at_face_eV": 3.94, "filled_surface_states_above_valence_top_eV": 1.41, "empty_surface_states_below_conduction_bottom_eV": 0.29, "tensile_surface_stress_averaged_over_directions_N_per_m": 0.1, "outer_atoms_move_out_from_slab_middle_A": {"O": 0.01}}, "structure": {"cell": {"a": 7.282, "b": 9.377, "c": 11.157, "beta": 103.49}, "sites": [["Pr", "4e", 0, 0.0379, 0.25], ["Al", "4e", 0, 0.5899, 0.25], ["Al", "8f", 0.0556, 0.251, 0.5286], ["B", "8f", 0.1925, 0.3159, 0.2222], ["B", "8f", 0.2478, 0.4709, 0.9938], ["O", "8f", 0.0614, 0.2454, 0.1365], ["O", "8f", 0.0941, 0.3982, 0.9252], ["O", "8f", 0.0964, 0.0999, 0.9402], ["O", "8f", 0.1604, 0.2622, 0.7055], ["O", "8f", 0.1861, 0.4584, 0.2432], ["O", "8f", 0.2489, 0.1189, 0.4958]], "relaxed_in": "r²SCAN", "starting_structure": "a calculated one from the Materials Project", "slab": {"atoms": 320, "thickness_A": 19.6, "surface_cell": {"a": 9.38, "b": 16.15, "gamma": 90.0}}}, "ground_state": {"method": "r²SCAN", "program": "our DFT code", "energy_above_hull_meV_per_atom": 0, "magnetic_order_without_4f_moments": "none"}, "run_times": {"this_property": ["The learned potential PET-OMat, first guess at the structure, which DFT may not use (40 atoms): 13 s on 4 vCPUs (Intel Xeon).", "The learned potential PET-OMat, screening and relaxations of candidate slabs, 5 runs: from 13 s (at most 128 atoms) to 18 min (at most 128 atoms, 11 faces) on 16 vCPUs (AMD EPYC), summing to 37 min.", "Our DFT code, r²SCAN relaxation in a fixed cell, 8 runs (cell with vacuum): from 22 s (80 atoms, 6 k-points, 6 steps) to 94 s (320 atoms, 2 k-points, 9 steps) on 16 vCPUs, summing to 6.7 min.", "Our DFT code, r²SCAN single point, 16 runs: from 9 s (40 atoms, 48 k-points) to 2.4 min (320 atoms, 6 k-points, cell with vacuum) on 16 vCPUs, summing to 9.5 min.", "Our DFT code, r²SCAN single point with band energies, 4 runs (cell with vacuum): from 52 s (120 atoms, 8 k-points, bands at 22 k-points) to 6.0 min (320 atoms, 6 k-points, bands at 12 k-points) on 16 vCPUs, summing to 9.8 min.", "Our DFT code, r²SCAN single point with band energies, 2 runs (40 atoms, bands at 1 k-point): 26 s (18 k-points) and 35 s (30 k-points) on 4 vCPUs (Intel Xeon).", "Our DFT code, HSE06 single point, 4 runs: from 54 s (40 atoms, 18 k-points) to 53 min (80 atoms, 6 k-points, cell with vacuum) on 16 vCPUs, summing to 88 min.", "Our DFT code, HSE06 single point (200 atoms, 2 k-points, cell with vacuum): 4.1 h on 32 vCPUs (Intel Xeon).", "Together these used 171 vCPU-hours.", "These runs were for 4 cuts of its faces together."]}}